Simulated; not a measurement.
{"formula": "KCoNpS3", "space_group": "P2_1/m", "property": "electric field gradients and quadrupole couplings", "method": {"name": "r²SCAN", "program": "dft", "known_error": "In our tests on 74 crystals, none a known magnet or with a U, 83 quadrupole couplings lay typically 10% from the measured ones, but small ones can be far off, and in four salts with nearly degenerate d orbitals Fe's Mössbauer splittings were mostly 1.6 to 3 times too large."}, "notes": ["The gradients are for atoms at rest. Vzz is the tensor's principal value of largest size. A coupling is the size of eQVzz/h, for the isotope's tabulated quadrupole moment Q (Stone, IAEA, INDC(NDS)-0833, 2021). A site's number counts its element's sites in the structure's order.", "Spin–orbit coupling is left out, which can move the gradients at and beside Np. In our tests it moved some heavy elements' by next to nothing, and Bi's in Bi₂Se₃ by over half.", "The gradients are those of the magnetic state, whose order, uneven filling of the orbitals or slight distortion can give a site a gradient or an asymmetry that the structure's symmetry forbids. Where it makes a site's atoms differ, the largest is given. An NQR line leaves out the hyperfine field of that order, which would split it.", "The remaining notes are on the crystal's structure and ground state.", "A partly filled 5f shell has several states in r²SCAN, and a calculation can end in one that is up to 0.1 eV per atom above the lowest, with another gap and another ranking of the magnetic orders.", "The ground state's moments on neptunium are the spins alone, without the orbital moments that spin–orbit coupling brings. The real moments on neptunium, and their order, may be quite different, or they may vanish.", "r²SCAN puts the filled 5f levels of neptunium too high and the empty ones too low, which can close a gap.", "The ground state's two gaps alone don't show whether spin–orbit coupling has inverted the bands.", "r²SCAN can give a metal moments that are too large, or that the real one lacks, and can choose the wrong order."], "caution": "Some of these results are doubtful; see the notes after them.", "structure": {"cell": {"a": 8.773, "b": 3.988, "c": 9.067, "beta": 107.54}, "sites": [["K", "2e", 0.1956, 0.25, 0.2284], ["Co", "2e", 0.0854, 0.25, 0.5789], ["Np", "2e", 0.6788, 0.25, 0.1633], ["S", "2e", 0.1159, 0.25, 0.8472], ["S", "2e", 0.5431, 0.25, 0.8461], ["S", "2e", 0.8043, 0.25, 0.4761]], "relaxed_in": "r²SCAN", "starting_structure": "a calculated one from the Alexandria database"}, "values": {"sites": {"K": {"Vzz_1e21_V_per_m2": -0.78, "asymmetry": 0.05, "isotope": "39K", "quadrupole_coupling_size_MHz": 1.14, "highest_NQR_line_MHz": 0.568}, "Co": {"Vzz_1e21_V_per_m2": -3.26, "asymmetry": 0.23, "Vzz_axis": "along c (towards a neighbouring S)", "isotope": "59Co", "quadrupole_coupling_size_MHz": 33.1, "highest_NQR_line_MHz": 7.06}, "Np": {"Vzz_1e21_V_per_m2": null}, "S1": {"Vzz_1e21_V_per_m2": 4.11, "asymmetry": 0.02, "isotope": "33S", "quadrupole_coupling_size_MHz": 6.9, "highest_NQR_line_MHz": 3.45}, "S2": {"Vzz_1e21_V_per_m2": 0.59, "asymmetry": 0.61, "isotope": "33S", "quadrupole_coupling_size_MHz": 0.997, "highest_NQR_line_MHz": 0.528}, "S3": {"Vzz_1e21_V_per_m2": -5.14, "asymmetry": 0.56, "isotope": "33S", "quadrupole_coupling_size_MHz": 8.63, "highest_NQR_line_MHz": 4.53}}}, "ground_state": {"method": "r²SCAN", "program": "dft", "energy_above_hull_meV_per_atom": 32, "magnetic_order": "antiferromagnetic", "kind_of_order_is_decided_in_this_method": false}, "notes_on_the_results": {"notes": ["In 10²¹ V/m², Vzz comes out as +14.7 (asymmetry 0.17) at Np. That isn't given as a value, since the f shell may be partly filled, and this calculation can't be relied on for which of its orbitals are filled.", "By Löwdin's projections, Co's d orbitals hold 7.67 electrons, and dxy + dx²−y² − (dxz + dyz)/2 − dz² is −0.17, with z along the axis of Vzz. These counts move charge from anions to cations, so they compare only between sites with like neighbours, and to about 0.03 electron. A positive imbalance makes Vzz more positive, but uneven p orbitals, which aren't counted, often outweigh it.", "At K, S1, S2 and S3, a coarser mesh of k-points may change the gradient by up to a quarter, or by 0.04 × 10²¹ V/m² where it is small.", "The remaining notes are on the crystal's structure and ground state.", "The magnetic order is undecided, since the lowest states are too close to rank with confidence.", "The ground state's bands, in r²SCAN, touch or overlap only slightly, and that functional can close a real gap."]}, "run_times": {"this_property": ["r²SCAN single point with electric field gradients, 2 runs (24 atoms, spin-polarised): 2.9 min (160 k-points) and 7.0 min (320 k-points) on 16 vCPUs (Intel Xeon).", "r²SCAN single point (24 atoms, 160 k-points, spin-polarised): 4.0 min on 16 vCPUs (Intel Xeon).", "Together these used 3.7 vCPU-hours."]}}